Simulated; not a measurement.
{"formula": "CaCoTeO6", "space_group": "C2", "property": "electric field gradients and quadrupole couplings", "method": {"name": "r²SCAN+U (U = 2.3 eV on Co)", "program": "dft", "known_error": "In our tests on 74 crystals, none a known magnet or with a U, 83 quadrupole couplings lay typically 10% from the measured ones, but small ones can be far off, and in four salts with nearly degenerate d orbitals Fe's Mössbauer splittings were mostly 1.6 to 3 times too large."}, "notes": ["The gradients are for atoms at rest. Vzz is the tensor's principal value of largest size. A coupling is the size of eQVzz/h, for the isotope's tabulated quadrupole moment Q (Stone, IAEA, INDC(NDS)-0833, 2021). A site's number counts its element's sites in the structure's order.", "Spin–orbit coupling is left out, which can move the gradients at and beside Te. In our tests it moved some heavy elements' by next to nothing, and Bi's in Bi₂Se₃ by over half.", "The gradients are those of the magnetic state, whose order, uneven filling of the orbitals or slight distortion can give a site a gradient or an asymmetry that the structure's symmetry forbids. Where it makes a site's atoms differ, the largest is given. An NQR line leaves out the hyperfine field of that order, which would split it.", "The remaining notes are on the crystal's structure and ground state.", "The crystal's structure is within 0.1 Å of space group P312.", "In our tests on oxides, the gap in r²SCAN with a U missed measured ones by 0.5 eV on average, and was about as often too wide as too narrow.", "r²SCAN+U can choose the wrong magnetic order, or give one to a crystal that really has none.", "With a U, an order of the d orbitals can distort a crystal far more than it really does."], "caution": "Some of these results are doubtful; see the notes after them.", "values": {"sites": {"Ca": {"Vzz_1e21_V_per_m2": -1.95, "asymmetry": 0.06, "isotope": "43Ca", "quadrupole_coupling_size_MHz": 1.93, "highest_NQR_line_MHz": 0.412}, "Co": {"Vzz_1e21_V_per_m2": -16.8, "asymmetry": 0.04, "Vzz_axis": "towards a neighbouring O", "isotope": "59Co", "quadrupole_coupling_size_MHz": 171, "highest_NQR_line_MHz": 36.6}, "Te": {"Vzz_1e21_V_per_m2": 7.19, "asymmetry": 0.17}, "O1": {"Vzz_1e21_V_per_m2": -11.8, "asymmetry": 0.66, "isotope": "17O", "quadrupole_coupling_size_MHz": 7.3, "highest_NQR_line_MHz": 2.04}, "O2": {"Vzz_1e21_V_per_m2": -9.28, "asymmetry": 0.84, "isotope": "17O", "quadrupole_coupling_size_MHz": 5.74, "highest_NQR_line_MHz": 1.56}, "O3": {"Vzz_1e21_V_per_m2": -11.5, "asymmetry": 0.67, "isotope": "17O", "quadrupole_coupling_size_MHz": 7.09, "highest_NQR_line_MHz": 1.98}}}, "structure": {"cell": {"a": 5.028, "b": 8.603, "c": 5.085, "beta": 90.57}, "sites": [["Ca", "2a", 0, 0, 0], ["Co", "2b", 0, 0.6699, 0.5], ["Te", "2b", 0, 0.331, 0.5], ["O", "4c", 0.129, 0.5019, 0.7071], ["O", "4c", 0.1795, 0.8087, 0.7086], ["O", "4c", 0.1908, 0.1835, 0.7113]], "relaxed_in": "r²SCAN+U (U = 2.3 eV on Co)", "starting_structure": "a guess, made by putting other elements into a structure that a learned potential had relaxed, and scaling its cell"}, "ground_state": {"method": "r²SCAN+U", "program": "dft", "energy_above_hull_meV_per_atom": 7, "magnetic_order": "ferromagnetic", "kind_of_order_is_decided_in_this_method": false}, "notes_on_the_results": {"notes": ["By Löwdin's projections, Co's d orbitals hold 7.07 electrons, and dxy + dx²−y² − (dxz + dyz)/2 − dz² is −0.59, with z along the axis of Vzz. These counts move charge from anions to cations, so they compare only between sites with like neighbours, and to about 0.03 electron. A positive imbalance makes Vzz more positive, but uneven p orbitals, which aren't counted, often outweigh it.", "Where the asymmetry is near 1, Vzz's sign and axis say little.", "The remaining notes are on the crystal's structure and ground state.", "The crystal's relaxation began in space group P312 with 9 atoms in the primitive cell, and didn't keep that symmetry.", "The magnetic order is undecided, since the lowest states are too close to rank with confidence.", "The gap depends on the order: in r²SCAN+U and on the same k-points, another state, with opposed spins and no net moment, has a gap that is 0.07 eV wider.", "The electrons with a U may settle in several states, and this is the lowest that a search found in this cell."]}, "run_times": {"this_property": ["r²SCAN+U single point with electric field gradients (9 atoms, 360 k-points, spin-polarised): 40 s on 16 vCPUs (AMD EPYC).", "r²SCAN+U single point (9 atoms, 360 k-points, spin-polarised): 45 s on 16 vCPUs (AMD EPYC).", "Together these used 23 vCPU-minutes."]}}